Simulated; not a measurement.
{"material": "amorphous Al₅₈Zr₄₂ oxynitride with 47% N", "nominal_atomic_percent": {"Al": 24.32, "N": 27.29, "O": 30.77, "Zr": 17.61}, "how_its_cells_were_made": "The learned potential PET-MAD-S 1.6 cooled 6 melts of about 99 atoms (starting temperature 3600 to 4100 K) at 79 to 91 K/ps, with its pressure corrected to DFT's, to 45% of their starting temperature, and then to 300 K in a few ps. VASP, in r²SCAN+rVV10 without spin, then relaxed each glass's atoms and volume at 0 K. Springs kept the hot anions from pairing. So fast a quench leaves more disorder than a real glass has, and the composition may really crystallise or unmix.", "cell": "Number 5 of 6. One cell's values scatter about the glass's.", "atoms_in_the_cell": {"Al": 25, "N": 27, "O": 31, "Zr": 17}, "structure": {"method": "A learned potential's quench, last relaxed in r²SCAN+rVV10 by our DFT code.", "cubic_cell_side_angstrom": 10.657, "positions_angstrom": {"Al": [[4.14, 6.76, 4.47], [5.89, 8.09, 10.28], [7.58, 5.58, 10.12], [6.84, 7.05, 2.21], [4.05, 3.65, 5.56], [9.33, 6.27, 2.99], [1.14, 5.69, 4.26], [9.45, 6.75, 6.11], [4.44, 5.03, 2.4], [1.9, 0.75, 2.34], [10.19, 1.57, 7.88], [7.0, 0.02, 0.46], [8.64, 10.03, 6.16], [10.47, 6.22, 9.2], [9.79, 1.15, 0.6], [7.89, 7.82, 8.3], [5.98, 10.53, 8.12], [1.5, 6.9, 1.36], [8.52, 3.38, 9.4], [9.32, 3.78, 5.06], [1.21, 3.57, 6.84], [1.83, 6.41, 6.88], [1.62, 0.24, 10.01], [9.89, 8.71, 0.28], [0.81, 2.74, 9.86]], "N": [[0.08, 6.66, 7.41], [9.2, 10.46, 4.4], [8.17, 8.04, 3.18], [5.15, 6.7, 2.9], [7.72, 5.41, 2.64], [7.12, 3.82, 10.58], [3.68, 0.47, 2.32], [10.39, 2.59, 6.24], [1.03, 1.26, 0.76], [4.5, 9.84, 6.93], [7.62, 3.07, 4.45], [0.7, 9.36, 9.86], [5.53, 6.94, 5.79], [6.01, 10.32, 3.94], [8.44, 8.26, 6.6], [9.73, 2.08, 9.6], [2.82, 8.25, 1.22], [5.58, 4.26, 6.47], [6.29, 0.79, 9.7], [1.47, 6.51, 10.13], [10.3, 4.56, 3.6], [8.45, 5.32, 5.7], [6.0, 9.21, 1.1], [10.01, 10.65, 7.14], [9.31, 7.77, 9.44], [8.84, 10.24, 0.89], [10.45, 7.53, 1.81]], "O": [[2.45, 6.99, 5.21], [3.72, 2.91, 9.31], [4.05, 8.66, 4.41], [6.88, 1.23, 1.86], [10.39, 6.89, 4.51], [1.33, 2.05, 3.52], [7.07, 0.09, 6.62], [1.33, 1.43, 8.63], [1.34, 3.91, 0.41], [6.6, 8.92, 8.82], [6.92, 6.86, 0.42], [4.54, 7.32, 9.43], [3.19, 10.43, 9.37], [3.9, 4.86, 4.25], [2.83, 2.91, 6.6], [1.37, 4.94, 5.82], [1.07, 4.0, 8.57], [2.18, 0.42, 6.11], [4.84, 2.18, 4.98], [7.01, 6.23, 8.54], [9.43, 2.57, 1.7], [0.65, 9.11, 5.54], [5.46, 3.53, 2.49], [9.24, 5.01, 9.65], [3.19, 5.65, 7.8], [1.87, 5.64, 2.62], [3.91, 5.0, 0.73], [1.1, 10.19, 3.31], [7.54, 2.92, 7.99], [2.15, 8.18, 7.62], [5.24, 1.6, 7.59]], "Zr": [[5.75, 2.64, 9.4], [5.85, 9.11, 5.59], [2.72, 9.13, 5.89], [4.31, 9.1, 2.3], [6.76, 5.27, 4.74], [2.71, 8.26, 9.83], [6.66, 2.43, 6.18], [3.3, 1.13, 7.7], [5.21, 6.03, 7.54], [7.53, 3.43, 2.12], [0.6, 3.44, 2.26], [5.2, 1.45, 3.13], [0.37, 0.7, 5.14], [2.78, 4.82, 9.82], [0.03, 8.8, 7.94], [10.37, 8.77, 3.64], [7.75, 10.04, 2.95]]}}, "density": {"method": "The volume that VASP's r²SCAN+rVV10 gave after the learned potential's quench.", "known_error": "It was 4% from the measured density (root mean square) in 45 oxide glasses and dense films.", "g_per_cm3": 4.25}, "thermal_conductivity": {"method": "Calculated by the harmonic theory of Allen and Feldman, in r²SCAN+rVV10 without spin, by our plane-wave PAW DFT code. That relaxed the cell's atoms again at its volume, to 0.003 eV/Å, and found its force constants by perturbation theory, at 500 eV and Γ. They were interpolated to 4×4×4 wavevectors, with the long-ranged forces of the Born charges. A mode's diffusivity sums its couplings to the others by the heat flux, and we gave that sum's delta function a Gaussian's standard deviation of 1.4 meV, which is four spacings of the lower half of the modes. The modes have Bose–Einstein statistics, and the structure is frozen at every temperature. Anharmonicity, the long free paths of sound waves, any electrons' heat and a film's interfaces are left out.", "known_error": "It usually reads low, and it failed its check on films. For about 55 bulk oxide glasses at room temperature, it gave a median 0.8 of the measured value, and 0.65 to 1.1 for eight in ten. About a quarter of those were measured as diffusivities, which we multiplied by our own heat capacities. For 19 oxide and nitride films the median was 0.8 too, but that range was 0.5 to 1.6, and it predicted the changes between one laboratory's films no better than assuming none. In–Zn and In–Ga–Zn oxides read 0.45 to 0.75, and no oxide of Hf or Zr could be checked. Other temperatures are nearly unchecked, and the cold values can be much lower still, as Si₃N₄'s was at 100 K.", "at_300_k_w_per_m_k": 1.05, "along_x_y_and_z_at_300_k_w_per_m_k": [1.06, 1.05, 1.02], "by_temperature_w_per_m_k": {"100 K": 0.44, "150 K": 0.663, "200 K": 0.832, "250 K": 0.956, "300 K": 1.05, "400 K": 1.16, "500 K": 1.23, "600 K": 1.27}}, "dielectric_response": {"method": "Perturbation theory in r²SCAN+rVV10 by our DFT code, on a shifted 2×2×2 mesh, with the ions' part from the harmonic modes at Γ. One soft mode can dominate that part in a cell.", "known_error": "These weren't themselves checked against measurements. In 356 oxide cells both constants were a median 2% above those of a method in VASP, whose static constant erred by about 25% against measured oxides. That one was 1.6 to 1.8 times too high for five of nine films with much La or Zr, and only 0.4 to 0.6 of the four highest measured constants, those of Nb₂O₅, SrTa₂O₆, LaLuO₃ and a bismuth borate.", "electronic_dielectric_constant": 4.75, "static_dielectric_constant": 16.6, "mean_born_charges_e": {"Al": 2.81, "N": -2.77, "O": -2.39, "Zr": 4.63}}, "run_times": ["r²SCAN+rVV10 relaxation, perturbation theory with a field and Allen–Feldman sums in our DFT code (100 atoms): 522 s on 16 vCPUs (AMD EPYC)."]}